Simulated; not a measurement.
{"formula": "BaZrN2", "space_group": "P4/nmm", "property": "point defect", "of": {"defect": "S on N's site", "site": ["N", "2c", 0.25, 0.25, 0.6755]}, "method": {"name": "r²SCAN supercell at one k-point, searched from several starting structures in PBEsol, relaxed in VASP, given its energies by single points in our DFT code, corrected for its size, and set against HSE06's band edges", "program": "VASP 6.6.1 for the supercells' structures, with our DFT code for their energies, our DFT code for the band edges and the permittivity, and pydefect 0.10.1 for the correction", "known_error": "Twenty donors' levels were 0.15 eV from measured ones on average, but the seven deeper than 0.1 eV were 0.4 off and the worst 1.4; formation energies were 0.5 eV off for Schottky and Frenkel pairs, nearly all in halides, and a like calculation of neutral oxygen vacancies was 0.8 eV off. All those tests but the oxygen vacancies' had VASP's energies for the supercells, and not our DFT code's. The cells weren't relaxed again in our DFT code, which would usually change the energies only slightly."}, "notes": ["Only the nearest neighbours are listed, so longer bonds may be left out.", "The remaining notes are on the crystal's structure and ground state.", "The gap in r²SCAN is typically 20 to 30% too narrow, by our tests."], "caution": "Some of these results are doubtful; see the notes after them.", "structure": {"origin_choice": 2, "cell": {"a": 4.17, "c": 8.404}, "sites": [["Ba", "2c", 0.25, 0.25, 0.3481], ["Zr", "2c", 0.25, 0.25, 0.9124], ["N", "2a", 0.75, 0.25, 0], ["N", "2c", 0.25, 0.25, 0.6755]], "relaxed_in": "r²SCAN", "starting_structure": "a calculated one from the Materials Project"}, "values": {"host_band_gap_eV": 2.07, "stable_charges": [1, 0], "further_charges_may_be_stable": true, "transition_levels": [{"charges": "+1/0", "above_valence_band_eV": 2.06, "below_conduction_band_eV": 0.0, "kind": "shallow donor"}], "formation_energy_with_fermi_level_at_valence_band_top_eV": {"+1": -0.3, "0": 1.77}, "formation_energy_with_fermi_level_in_mid_gap_eV": 0.74, "growth_for_these_energies": {"favours_the_defect": "most", "chemical_potentials_from_elements_at_0_K_eV": {"S": -3.65, "N": -1.03}, "in_equilibrium_with": ["solid BaS from the Materials Project", "solid ZrN from our own calculations"]}}, "ground_state": {"method": "r²SCAN", "program": "our DFT code", "energy_above_hull_meV_per_atom": 0, "magnetic_order": "none"}, "notes_on_the_results": {"notes": ["Charges from +1 to −1 were calculated, in a supercell of 64 atoms whose images lie 11.8 Å apart. There, at one mean-value k-point, away from Γ, VASP relaxed eight defect structures with PBEsol, and then, with r²SCAN, the best at each charge that the defect held. A relaxation stops, often at its first step in the second functional, once it is predicted to gain under 4 meV more in the first or 8 meV in the second, and that gain is counted. One that runs out of steps may have up to 50 meV left. The size correction (after Kumagai and Oba) uses a static permittivity of 22 to 34 by axis. Of two sites it is on the one that is lowest at a charge of +1, by 2.51 eV in PBEsol. Its other charges were started only there, and on another site its levels may differ.", "Aligned by the mean electrostatic potential, HSE06's valence-band top lies 0.48 eV below r²SCAN's, and its conduction-band bottom 0.15 eV above r²SCAN's, whose gap is 1.43 eV with the supercell's settings. Unless it is said below, a deep level stays put while those edges move, so its depth changes by that edge's shift.", "The formation energies and levels are from single points in our DFT code with r²SCAN, at the same k-point, on the structures that VASP relaxed: the perfect cell's and the defect's at a charge of +1. The elements' energies are our DFT code's too, as the chemical potentials are. The structures, the spins, the orbitals that decide which states count and the band masses are VASP's. So are r²SCAN's own gap and band edges above.", "The level (+1/0) is shallow: no deeper state of its electron was found by a search that began in PBEsol, and a hydrogen-like model with a calculated band mass of 0.33 free-electron masses binds it by under 0.01 eV.", "At a charge of +1, it has 1 Zr at 2.43 Å and 5 Ba at 2.92 to 3.11 Å, where N had 1 Zr at 1.99 Å and 5 Ba at 2.75 to 2.96 Å.", "At a charge of −1 the extra electrons spread widely from each of the search's usual starting structures that settled in PBEsol, whose conduction band lies too low. So three distorted starting structures were relaxed again at a k-point where that band lies 0.87 eV higher. None gave a settled structure with those electrons localised in the gap. A DX centre isn't ruled out.", "N₂ is taken as no richer than at 1000 K and 1 bar, and all else is at 0 K. With the Fermi level less than 0.30 eV above the valence-band top its energy is below zero, so it would form until it had pushed the Fermi level back.", "The remaining notes are on the crystal's structure and ground state.", "Learned potentials relaxed some other structures of this formula and put them higher, and DFT didn't calculate them, so one may still be lower."]}, "run_times": {"this_property": ["Our DFT code, r²SCAN single point, 3 runs: from 3 s (8 atoms, 64 k-points) to 47 s (64 atoms, 1 k-point, charged cell) on 4 vCPUs (Intel Xeon), summing to 82 s.", "Our DFT code, HSE06 single point with band energies (8 atoms, 128 k-points, bands at 1 k-point): 24 s on 16 vCPUs (AMD EPYC).", "Our DFT code, r²SCAN single point with band energies (8 atoms, 128 k-points, bands at 4 k-points): 4 s on 4 vCPUs (Intel Xeon 6975P-C).", "Our DFT code, r²SCAN DFPT Γ-point phonons, permittivity and Born charges with their ground state (8 atoms, 144 k-points, further k-points of its own for the field's response): 68 s on 4 vCPUs (Intel Xeon 6975P-C).", "pydefect, finite-size charge corrections, 7 runs: 2 to 4 s each on 4 vCPUs, summing to 19 s.", "Its runs, timed or not, include those on the perfect crystal, and any on an element, but not those behind its hull of competing phases."]}}